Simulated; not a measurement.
{"formula": "CoNi2Cu", "space_group": "R-3m", "property": "magnetocrystalline anisotropy and orbital moments", "method": {"name": "r²SCAN with spin–orbit coupling, in the projected form, by second variation, summed by tetrahedra", "program": "dft", "known_error": "On 20 ferromagnetic metals in our tests, given their measured structures and orders, it had the measured easy direction for 16 and the anisotropy constant within a factor of two for 10, but another order can reverse its sign. r²SCAN has no unique form for spins that can tilt. On 60 random magnets with small cells, in the DFT code but with smearing, older PAW data and coarser k-meshes, the spin–orbit part in its multicollinear form, which we trust less, differed from the projected form's by a median of 21%, and had the other sign for 6. In the projected form, second variation came within 10% of self-consistent runs for 56 of the 58 of those that had both."}, "notes": ["These values belong to the calculated collinear order, which may well not be the real one, and another order would have others.", "The anisotropy field is 2K/M, the magnetic hardness is √(K/μ₀M²), and the bound on the energy product is for a coercivity as large as that field.", "The anisotropy is for 0 K, and includes the dipolar energy. We haven't tested the orbital moments against measurements.", "The remaining notes are on the crystal's structure and ground state.", "r²SCAN puts the magnetic metals Cr, Fe and Co too low in energy beside many of their compounds, so one that has been made can seem unstable, most of all where that element is among its competing phases.", "r²SCAN can give a metal moments that are too large, or that the real one lacks, and can choose the wrong order."], "caution": "The crystal's structure or ground state is in some doubt; see the notes after the results.", "structure": {"cell": {"a": 2.47, "c": 24.481}, "sites": [["Co", "3a", 0, 0, 0], ["Ni", "6c", 0, 0, 0.2515], ["Cu", "3b", 0, 0, 0.5]], "relaxed_in": "r²SCAN", "starting_structure": "a calculated one from the Alexandria database"}, "values": {"anisotropy_constant_MJ_per_m3": 0.61, "anisotropy_energy_meV_per_magnetic_atom": 0.055, "easy_axis": "c", "direction_is_clear_of_the_k_point_error": true, "anisotropy_field_T": 1.8, "magnetic_hardness_parameter": 1.01, "bound_on_the_energy_product_kJ_per_m3": 149, "spin_magnetisation_T": 0.87, "orbital_moments_μB": {"spins along c": {"Co": 0.081, "Ni": 0.048}, "spins along a": {"Co": 0.078, "Ni": 0.045}}}, "ground_state": {"method": "r²SCAN", "program": "dft", "energy_above_hull_meV_per_atom": 38, "magnetic_order": "ferromagnetic", "kind_of_order_is_decided_in_this_method": false}, "notes_on_the_results": {"notes": ["Spin–orbit coupling is added to the collinear state by second variation. In r²SCAN the spin moments within atomic spheres are Co 2.01, Ni 0.72 μB. The magnetic atoms are taken to be those of Co and Ni.", "The easy axis is c. Spins at right angles to it, along a, cost 0.055 meV per magnetic atom more, so K = 0.61 MJ/m³, to within about 0.03 from the k-points and how they are summed.", "In meV per magnetic atom, the energy along a less that along c is made of +0.078 from spin–orbit coupling in second variation with smearing, −0.004 from removing the smearing and −0.019 from the dipolar fields between the atoms (without a sample's shape). Half the change in each element's spin–orbit energy is Co +0.046, Ni +0.031, Cu +0.001. That splits what two elements cause together equally between them, and would add up to the first part if second order were exact.", "Orbital moments are means over a site's atoms, projected on orthogonalised (Löwdin) atomic orbitals, in second variation, and positive where parallel to the atom's spin.", "The dipolar part is summed over the spin density of the run without spin–orbit coupling. It leaves out each atom's field on itself, taking an atom to be all the points that lie nearest to it. With touching spheres as the atoms, it would be −0.018 meV per magnetic atom, in place of −0.019.", "In its projected form, r²SCAN sees the spin density only along the direction that is being tested, so a tilt of the spins away from that direction has no exchange field.", "The finest k-mesh has 8,192 points. The directions' energies are summed on it by tetrahedra, which have no smearing but converge more slowly with the k-mesh. The density, the spin and orbital moments and the elements' shares have a Gaussian smearing of 0.1 eV. The PAW data and the cutoff, of 561 eV, are the defaults of the DFT code.", "The remaining notes are on the crystal's structure and ground state.", "The magnetic order is undecided, since the lowest states are too close to rank with confidence."]}, "run_times": {"this_property": ["r²SCAN single point (4 atoms, 1,024 k-points, spin-polarised): 9 s on 4 vCPUs (Intel Xeon).", "NumPy and SciPy, dipolar sum over the spin density: 1 s on 4 vCPUs (Intel Xeon).", "r²SCAN single point with force-theorem magnetic anisotropy, continued from the converged state (4 atoms, 1,024 k-points, 8,192-point k-mesh for the non-self-consistent bands, spin-polarised): 63 s on 4 vCPUs (Intel Xeon).", "Together these used 4.9 vCPU-minutes."]}}